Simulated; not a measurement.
{"formula": "Ag15InAl4", "space_group": "P4/mmm", "property": "electric field gradients and quadrupole couplings", "method": {"name": "r²SCAN", "program": "dft", "known_error": "In our tests on 74 crystals, 83 quadrupole couplings of various elements lay typically 10% from the measured ones, and within 25% four times in five, though small ones can be far off."}, "notes": ["Spin–orbit coupling is left out, which can move the gradients at and beside In. In our tests it moved some heavy elements' by next to nothing, and Bi's in Bi₂Se₃ by over half."], "caution": "Some of these results are doubtful; see the notes after them.", "values": {"sites": null}, "structure": {"cell": {"a": 4.072, "c": 20.491}, "sites": [["Ag", "1a", 0, 0, 0], ["Ag", "2e", 0, 0.5, 0.5], ["Ag", "2g", 0, 0, 0.205], ["Ag", "2g", 0, 0, 0.4016], ["Ag", "4i", 0, 0.5, 0.1068], ["Ag", "4i", 0, 0.5, 0.3034], ["In", "1c", 0.5, 0.5, 0], ["Al", "2h", 0.5, 0.5, 0.2048], ["Al", "2h", 0.5, 0.5, 0.4019]], "relaxed_in": "r²SCAN", "starting_structure": "a calculated one from the Alexandria database"}, "ground_state": {"method": "r²SCAN", "program": "dft", "energy_above_hull_meV_per_atom": 40, "magnetic_order": "none"}, "notes_on_the_results": {"notes": ["The gradients are for atoms at rest. Vzz is the tensor's principal value of largest size, in 10²¹ V/m², and η its asymmetry. C_Q is the size of eQVzz/h, for ²⁷Al, which has spin 5/2 and Q = +146.6 mb (Stone, IAEA, INDC(NDS)-0833, 2021). A site's number counts its element's sites in the structure's order. None is given as a value, since a gradient at Al didn't settle.", "The gradient at Al1 didn't settle, since its Vzz of about −0.13 changes by 0.09 on a coarser mesh of k-points.", "The gradient at Al2 didn't settle, since its Vzz of about −0.02 changes by 0.07 on a coarser mesh of k-points.", "Vzz at other sites: Ag1 −3.46, Ag2 −3.25, Ag3 −3.64, Ag4 −3.29, Ag5 −3.24, Ag6 −3.36, In +0.15. Vzz at In is unsure, since it changes much with the k-points.", "At another element's site that isn't called unsure, a coarser mesh of k-points may change the gradient by up to a quarter, or by 0.04 × 10²¹ V/m² where it is small."]}, "run_times": {"this_property": ["r²SCAN single point with electric field gradients, 2 runs (20 atoms): 15 s (288 k-points) and 27 s (576 k-points) on 16 vCPUs (Intel Xeon)."]}}